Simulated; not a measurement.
{"formula": "Hf2In5", "space_group": "P4/mbm", "property": "relaxed structure and formation energy", "method": {"name": "r²SCAN", "program": "dft", "known_error": "On alloys and other crystals with few anions or none in our tests, it missed measured formation enthalpies by 0.05 eV per atom and volumes by 1.5% on average. Its competing phases and elements may have used one too. Put on one zero, their energies agreed within 0.13 meV per atom in nine of ten, but about one magnetic run in fifty ended in another state."}, "notes": ["A learned potential took the relaxation's first steps, and DFT finished it. No distortion of lower symmetry was looked for, except any that an order of spins or orbitals brings, so the crystal may be unstable against one.", "The values with spin–orbit coupling rest on a further run, with no atom moved. All the others leave it out.", "The hull is built from a list of measured and predicted phases of these elements, in the same method. Most of those were relaxed by a learned potential and then loosely by DFT, which in a few left the potential's cell as it was.", "In our tests the cohesive energies of 22 transition metals missed by 0.4 eV per atom on average, and a compound carries its elements' errors in proportion.", "The states at the Fermi level are averaged over about 0.1 eV.", "A label such as In1 counts that element's sites, in the structure's order.", "The formation energy is relative to hcp Hf and tetragonal In.", "Our list of phases has no other structure of this formula, so none was compared."], "values": {"formation_energy_eV_per_atom": -0.251, "energy_above_hull_meV_per_atom": 0, "cohesive_energy_eV_per_atom": 3.78, "band_gap_eV": 0.0, "states_at_fermi_level_per_eV_per_atom": 0.46, "unenhanced_sommerfeld_coefficient_mJ_per_K2_per_mol_of_atoms": 1.09, "density_g_per_cm3": 9.5, "volume_Å3_per_atom": 23.24, "magnetic_order": "none", "formation_energy_with_spin_orbit_eV_per_atom": -0.255, "band_gap_with_spin_orbit_eV": 0.0, "states_at_fermi_level_with_spin_orbit_per_eV_per_atom": 0.47, "dimensions_of_bonding": 3, "is_polar": false, "nearest_neighbours_Å": {"Hf–In": 3.04, "In–In": 3.06}, "neighbours": {"Hf": "10 In (2 at 3.04, 4 at 3.09 and 4 at 3.14 Å) and 2 Hf at 3.06 Å", "In1": "4 Hf at 3.04 Å and 6 In (2 at 3.06 and 4 at 3.07 Å)", "In2": "6 In at 3.06 to 3.35 Å and 4 Hf (2 at 3.09 and 2 at 3.14 Å)"}, "lowest_mixture_of_other_formulas": [{"formula": "HfIn3", "space_group": "I4/mmm", "share_of_atoms": 0.571, "formation_energy_eV_per_atom": -0.179, "structure_is_by_analogy": true}, {"formula": "HfIn2", "space_group": "I4_1/amd", "share_of_atoms": 0.429, "formation_energy_eV_per_atom": -0.224, "structure_is_by_analogy": true}], "energy_above_that_mixture_meV_per_atom": -53}, "structure": {"cell": {"a": 10.319, "c": 3.056}, "sites": [["Hf", "4g", 0.18, 0.68, 0], ["In", "2c", 0, 0.5, 0.5], ["In", "8j", 0.0618, 0.2088, 0.5]], "relaxed_in": "r²SCAN", "before_relaxation": {"source": "a calculated one from the Materials Project", "space_group": "P4/mbm", "cell": {"a": 10.308, "c": 3.057}, "sites": [["Hf", "4g", 0.1798, 0.6798, 0], ["In", "2c", 0, 0.5, 0.5], ["In", "8j", 0.0619, 0.2092, 0.5]]}}, "notes_on_the_results": {"notes": ["The relaxed crystal is itself among the listed phases, one from the Materials Project, and the Materials Project or the COD lists a sample in its space group.", "No lower state came from starting with parallel or opposed spins. The first, coarse run had moments, which died in the relaxation."]}, "run_times": {"relaxation_and_ground_state": ["r²SCAN single point, 5 runs (14 atoms): from 22 s (32 k-points, spin-polarised) to 73 s (108 k-points, spin-polarised, light settings) on 4 vCPUs, summing to 3.2 min.", "r²SCAN single point, 5 runs (spin-polarised, light settings): from 14 s (28 atoms, 54 k-points) to 30 s (14 atoms, 108 k-points) on 16 vCPUs, summing to 95 s.", "r²SCAN relaxation, 3 runs (14 atoms, 4 steps): from 15 s (288 k-points) to 20 s (112 k-points, spin-polarised) on 16 vCPUs (AMD EPYC), summing to 55 s.", "r²SCAN single point with band energies (14 atoms, 144 k-points, bands at 102 k-points): 19 s on 16 vCPUs (AMD EPYC).", "r²SCAN single point with density of states (14 atoms, 90 k-points, 720-point k-mesh for the density of states): 13 s on 16 vCPUs (AMD EPYC).", "r²SCAN+SOC single point with density of states (14 atoms, 90 k-points, 720-point k-mesh for the density of states): 68 s on 16 vCPUs (AMD EPYC).", "Together these used 80 vCPU-minutes."]}}